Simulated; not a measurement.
{"formula": "GdScO3", "space_group": "Pnma", "property": "relaxed structure and ground state", "method": {"name": "vdW-DF2", "program": "VASP 6.6.1", "in_general": "The crystal is relaxed with density functional theory in VASP, a plane-wave PAW code, using vdW-DF2, a nonlocal van der Waals functional, with spin. DFT starts from a learned potential's guess (PET-MAD or PET-OMat) where that lies near the starting structure, and from the starting structure too where the guess goes far. A few collinear magnetic orders are tried wherever a moment survives, and the relaxation keeps the starting symmetry unless such an order lowers it. All this is at 0 K, for perfectly ordered crystals, without zero-point energy, spin–orbit coupling or a Hubbard U. VASP gives the energies, forces and stresses, and our own optimiser moves the atoms and the cell, with the stress corrected for the finite cutoff."}, "values": {"volume_Å3_per_atom": 13.34, "density_g_per_cm3": 6.23, "formation_energy_eV_per_atom": -3.858, "band_gap_eV": 2.91, "least_direct_gap_eV": 2.93, "magnetic_order": "antiferromagnetic", "net_spin_moment_μB_per_formula_unit": 0.0, "largest_atomic_spin_moment_μB": 6.8}, "structure": {"cell": {"a": 5.866, "b": 8.127, "c": 5.595}, "sites": [["Gd", "4c", 0.0591, 0.25, 0.4831], ["Sc", "4a", 0, 0, 0], ["O", "4c", 0.4493, 0.25, 0.6217], ["O", "8d", 0.1958, 0.5635, 0.6933]], "relaxed_in": "vdW-DF2", "starting_structure": "a measured one from the Crystallography Open Database", "before_relaxation": {"space_group": "Pnma", "cell": {"a": 5.742, "b": 7.926, "c": 5.482}, "sites": [["Gd", "4c", 0.0594, 0.25, 0.4839], ["Sc", "4a", 0, 0, 0], ["O", "4c", 0.4494, 0.25, 0.6201], ["O", "8d", 0.1956, 0.5623, 0.6927]]}}, "measured": ["Measured at an unlisted temperature: a = 5.742 Å, b = 7.926 Å and c = 5.482 Å (Zhurnal Neorganicheskoi Khimii 32, 2087, 1987; COD 1539552). The relaxed volume is 6.9% larger. In the measured cell, the relaxed fractional coordinates put every atom within 0.01 Å of its measured place."], "notes_on_the_results": {"notes": ["Relaxed GdScO₃: space group Pnma, 20 atoms in the primitive cell, 13.34 Å³ per atom, 6.23 g/cm³", "Neighbours: Gd has 8 O at 2.30 to 2.92 Å [1 more O at 3.44 Å]. Sc has 6 O (2 at 2.13, 2 at 2.15 and 2 at 2.16 Å) [ScO₆ octahedron]. O1 has 2 Sc at 2.16 Å and 2 Gd at 2.30 and 2.42 Å. O2 has 2 Sc at 2.13 and 2.15 Å and 3 Gd (1 at 2.35, 1 at 2.64 and 1 at 2.92 Å). The shortest Gd–Sc distance is 3.29 Å and Gd–Gd 3.93 Å.", "Formation energy: −3.858 eV per atom, from hcp Gd (space group P6_3/mmc, antiferromagnetic in vdW-DF2, unlike the real metal), hcp Sc (space group P6_3/mmc) and O₂ molecules.", "Magnetism: antiferromagnetic, with no net moment. Spins are opposed in all of the Gd–Gd pairs at 3.93 Å and in all at 4.13 Å. The spins form alternating (110) layers, 2.4 Å apart. The pairs that O bridges at over 140° are Gd–O–Gd at 5.42 Å (154°), all parallel. The moments within atomic spheres, whose radii are about 0.4 of each atom's shortest bond and so grow with it, are Gd ±6.80 μB.", "This is the lowest state found from 14 collinear starts. On the structure relaxed from parallel spins, rougher runs with fewer k-points give the states these energies in meV per Gd, by the share of Gd–Gd pairs that are opposed: all at 3.93 Å, half at 4.13 Å, none at 4.19 Å and half at 5.42 Å, −3.5; none at 3.93 Å, half at 4.13 Å, all at 4.19 Å and half at 5.42 Å, −3.2; all at 3.93 Å, half at 4.13 Å, all at 4.19 Å and half at 5.42 Å, −2.2; this order (all at 3.93 Å, all at 4.13 Å, all at 4.19 Å and none at 5.42 Å), −2.1; all at 3.93 Å, none at 4.13 Å, all at 4.19 Å and all at 5.42 Å, −1.4; parallel, 0. With the full k-points, and relaxed only where that promised a gain, this state lies 2.1 meV per Gd below parallel spins. This order promised next to none, so its structure is the one to which the parallel start relaxed. The order that is lowest in the list ends 0.5 meV per Gd above this one. The list leaves out further states, from −1.3 up.", "Band gap (vdW-DF2): 2.91 eV, indirect, from Γ to the zone-boundary point k = (0.5, 0.5, 0.5). The least direct gap is 2.93 eV, at Γ. Here k is in the reciprocal axes of the conventional cell."]}, "run_times": {"this_calculation": ["VASP, vdW-DF2 single point, 23 runs (spin-polarised): from 1.9 min (20 atoms, 24 k-points, light settings) to 30 min (40 atoms, 45 k-points) on 32 vCPUs, summing to 2.8 h.", "The learned potential PET-OMat, finite-difference Hessian to precondition DFT's relaxation (20 atoms): 8 s on 4 vCPUs (Intel Xeon).", "VASP, vdW-DF2 relaxation (20 atoms, 24 k-points, spin-polarised, 3 steps): 7.2 min on 32 vCPUs (Intel Xeon).", "VASP, vdW-DF2 single point with band energies (20 atoms, 90 k-points, bands at 88 k-points, spin-polarised): 17 min on 32 vCPUs (AMD EPYC).", "Together these used 103 vCPU-hours."]}}